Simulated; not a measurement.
{"guest": "Si", "face": "Mo(110)", "about": "Si in place of Mo, from the face inwards. That bears on whether it gathers at the face of a growing film of Mo, or is buried in it. The face was cut from the crystal with a = 3.15 Å.", "method": "Plane-wave PAW DFT in VASP 6.6.1, with its usual datasets at 450 eV. rev-vdW-DF2 made the structures, from the proposals of the learned potential PET-MAD. RPBE, BEEF-vdW and r²SCAN+rVV10 are single points on those, with all lengths scaled to each one's own lattice. The face is an ideal one, in a small cell with no other defect, and energies are electronic unless they say otherwise. The slab is Mo48, 11.1 Å thick with its lowest 16 atoms held, in a cell of 0.56 nm² by 24.6 Å. Its k-mesh is 3×3 for structures and 5×5 for energies, which are extrapolated from a Gaussian smearing of 0.2 eV, and have a dipole correction. The slab's runs have no spin, and each state was tested for a magnet from one start in rev-vdW-DF2. Against rev-vdW-DF2's, lengths are +0.9% in RPBE, +0.6% in BEEF-vdW, +0.0% in r²SCAN+rVV10. The guest is counted from solid Si, and the atom that it replaces from solid Mo.", "search": "One Mo atom was replaced in each of 3 of its planes. At each site, PET-MAD relaxed 32 starts up to 1.5 Å off the site, and DFT the lowest one or two that stayed within 2.4 Å of it and left the other atoms on theirs. Any structure in which whole planes of the film had slid was set aside, even if lower, since these values are for the unfaulted film. The guest may be lower between the atoms, on top of the face, or where a neighbour has filled the site, none of which is sought here, and nor is any barrier.", "known_errors": ["Our check against measurements, mostly quoted ones, had only lone atoms in pure metals, with no halogen and only two on a lattice site. It added the interstitials' zero-point energies. For the deepest H's energy against the enthalpy of solution in the bulk, in 14 cases (H), rev-vdW-DF2 was off by a mean 0.11 eV (24% of their mean size), and by 21% in the changes between them, which met our mark. The first figure is 42% in RPBE, 52% in BEEF-vdW and 23% in r²SCAN+rVV10. For the face's state against the deepest, beside the enthalpy of segregation, in 15 cases (C, S, Si and H), rev-vdW-DF2 was off by a mean 0.29 eV (23% of their mean size), and by 56% in the changes between them, which missed our mark. The first figure is 25% in RPBE, 25% in BEEF-vdW and 30% in r²SCAN+rVV10. Those on a lattice site were off by 0.70 eV (50%) and 0.75 eV (79%), against measurements that we had marked beforehand as weak.", "In random samples, the differences between a case's states and tops moved by a mean 0.01 eV (1% of their mean size) and at most 0.10 eV, in 174 cases, with two more k-points each way in rev-vdW-DF2. Lone atoms' formation energies then moved by a mean 0.01 eV (1% of their mean size) and at most 0.14 eV, in 171 cases. The Bader charges' grid wasn't tested.", "Our DFT code, a second code with its own datasets, differed on the energies between states and tops by a mean 0.02 eV (1% of their mean size) and at most 0.14 eV, in 122 cases, and in r²SCAN+rVV10 by a mean 0.02 eV (1% of their mean size) and at most 0.15 eV, in 122 cases. It didn't repeat the formation energies.", "On lattice sites, a larger slab moved those differences in rev-vdW-DF2 by a mean 0.11 eV (13% of their mean size) and at most 0.53 eV, in 18 cases, and the formation energies by a mean 0.09 eV (5% of their mean size) and at most 0.59 eV, in 20 cases.", "Between the atoms, a larger slab moved those differences in rev-vdW-DF2 by a mean 0.08 eV (4% of their mean size) and at most 0.37 eV, in 9 cases, and the formation energies by a mean 0.05 eV (4% of their mean size) and at most 0.20 eV, in 9 cases.", "With three times the starts, on the same potential, 1 of 119 states and 1 of 15 tops were new or over 0.05 eV lower."], "sites": [{"site_under_the_outermost_atoms_Å": 0.0, "the_guest_lies": "in the site", "formation_energy_eV": {"rev-vdW-DF2": -1.53, "RPBE": -1.48, "BEEF-vdW": -1.51, "r²SCAN+rVV10": -1.68, "range": "0.20 eV, 13% of their mean size", "signs": "agree"}, "energy_over_that_at_4.4_Å_eV": {"rev-vdW-DF2": -1.08, "RPBE": -1.05, "BEEF-vdW": -1.05, "r²SCAN+rVV10": -1.19, "range": "0.14 eV, 13% of their mean size", "signs": "agree"}, "in_rev-vdW-DF2": {"move_off_the_site_Å": 0.03, "height_over_the_clean_face's_outermost_atoms_Å": 0.03, "nearest_neighbours_Å": {"Mo": [2.71, 2.71, 2.73, 2.73, 2.73, 2.73, 3.07, 3.07, 3.12, 3.12]}, "bader_charge_e": -0.48, "largest_move_of_a_film_atom_Å": 0.04, "it_and_its_neighbours_Å": "Si 0.00 0.00 0.03; Mo -1.30 0.92 -2.16; Mo 1.30 -0.92 -2.16; Mo 2.56 0.94 -0.02; Mo 0.03 2.73 -0.02; Mo -0.03 -2.73 -0.02; Mo -2.56 -0.94 -0.02; Mo 1.27 1.80 -2.12; Mo -1.27 -1.80 -2.12; Mo -2.55 1.80 0.01; Mo 2.55 -1.80 0.01"}}, {"site_under_the_outermost_atoms_Å": 2.1, "the_guest_lies": "in the site", "formation_energy_eV": {"rev-vdW-DF2": -0.32, "RPBE": -0.32, "BEEF-vdW": -0.34, "r²SCAN+rVV10": -0.37, "range": "0.05 eV, 15% of their mean size", "signs": "agree"}, "energy_over_that_at_4.4_Å_eV": {"rev-vdW-DF2": 0.12, "RPBE": 0.12, "BEEF-vdW": 0.11, "r²SCAN+rVV10": 0.12, "range": "0.01 eV, 9% of their mean size", "signs": "agree"}, "in_rev-vdW-DF2": {"move_off_the_site_Å": 0.04, "height_over_the_clean_face's_outermost_atoms_Å": -2.16, "nearest_neighbours_Å": {"Mo": [2.67, 2.67, 2.72, 2.72, 2.74, 2.74, 2.74, 2.74, 3.03, 3.03, 3.12, 3.12, 3.14, 3.14]}, "bader_charge_e": -0.35, "largest_move_of_a_film_atom_Å": 0.09, "it_and_its_neighbours_Å": "Si 0.00 0.00 -2.16; Mo 1.32 -0.93 -0.04; Mo -1.32 0.93 -0.04; Mo 1.29 -0.91 -4.38; Mo -1.29 0.91 -4.38; Mo -0.01 -2.74 -2.15; Mo -2.58 -0.92 -2.15; Mo 2.58 0.92 -2.15; Mo 0.01 2.74 -2.15; Mo -1.28 -1.81 -0.09; Mo 1.28 1.81 -0.09; Mo -1.28 -1.81 -4.35; Mo 1.28 1.81 -4.35; Mo 2.56 -1.81 -2.14; Mo -2.56 1.81 -2.14"}}, {"site_under_the_outermost_atoms_Å": 4.4, "the_guest_lies": "in the site", "formation_energy_eV": {"rev-vdW-DF2": -0.45, "RPBE": -0.43, "BEEF-vdW": -0.46, "r²SCAN+rVV10": -0.49, "range": "0.06 eV, 13% of their mean size", "signs": "agree"}, "in_rev-vdW-DF2": {"move_off_the_site_Å": 0.07, "height_over_the_clean_face's_outermost_atoms_Å": -4.44, "nearest_neighbours_Å": {"Mo": [2.69, 2.69, 2.74, 2.74, 2.74, 2.74, 2.77, 2.77, 3.08, 3.08, 3.14, 3.14, 3.16, 3.16]}, "bader_charge_e": -0.41, "largest_move_of_a_film_atom_Å": 0.07, "it_and_its_neighbours_Å": "Si 0.00 0.00 -4.44; Mo 1.30 -0.92 -6.61; Mo -1.30 0.92 -6.61; Mo 2.58 0.92 -4.39; Mo -0.01 -2.73 -4.39; Mo -2.58 -0.92 -4.39; Mo 0.01 2.73 -4.39; Mo -1.29 0.91 -2.16; Mo 1.29 -0.91 -2.16; Mo -1.27 -1.80 -6.58; Mo 1.27 1.80 -6.58; Mo -2.56 1.81 -4.38; Mo 2.56 -1.81 -4.38; Mo -1.27 -1.80 -2.18; Mo 1.27 1.80 -2.18"}}], "run_times": ["rev-vdW-DF2 single points on a crystal at several volumes in VASP, 2 runs (1 to 2 atoms): 353 to 395 s each on 16 vCPUs (AMD EPYC).", "RPBE single points on a crystal at several volumes in VASP, 2 runs (1 to 2 atoms): 23 to 25 s each on 16 vCPUs (AMD EPYC).", "BEEF-vdW single points on a crystal at several volumes in VASP, 2 runs (1 to 2 atoms): 395 to 420 s each on 16 vCPUs (AMD EPYC).", "r²SCAN+rVV10 single points on a crystal at several volumes in VASP, 2 runs (1 to 2 atoms): 94 to 367 s each on 16 vCPUs (AMD EPYC).", "a search with the learned potential PET-MAD, 4 runs (48 atoms): 31 to 49 s each on 16 vCPUs (AMD EPYC, Intel Xeon).", "rev-vdW-DF2 relaxation of a slab in VASP, with the learned potential PET-MAD choosing the steps, 5 runs (48 atoms): 912 to 1,409 s each on 16 vCPUs (AMD EPYC).", "rev-vdW-DF2 single point on a slab in VASP, with Bader's charges by critic2, 4 runs (48 atoms): 1,016 to 1,107 s each on 16 vCPUs (AMD EPYC).", "RPBE, BEEF-vdW and r²SCAN+rVV10 single points on a slab in VASP, 4 runs (48 atoms): 2,766 to 5,021 s each on 16 vCPUs (AMD EPYC, Intel Xeon).", "rev-vdW-DF2 test for spin in VASP, 4 runs (48 atoms): 1,898 to 5,813 s each on 16 vCPUs (AMD EPYC)."]}